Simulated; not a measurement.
{"formula": "BaAg2Au3", "space_group": "Cmcm", "property": "plasma frequency and Fermi velocity", "method": {"name": "r²SCAN", "program": "The DFT code and BoltzTraP2 26.3.1", "known_error": "In our tests on 28 metals, its plasma frequencies missed the measured ones by 13% in the median and were mostly too high, most of all in the magnets Fe and FeSn, at 1.7 and 2.6 times the measured."}, "notes": ["BoltzTraP2 interpolated the bands from 336 irreducible k-points. The sums over the Fermi surface are at 300 K, without spin–orbit coupling. The plasma frequency is Drude's, unscreened. All electrons are taken to have one mean free path λ, which isn't calculated. Correlations that make electrons heavier are left out."], "structure": {"cell": {"a": 10.898, "b": 9.426, "c": 5.545}, "sites": [["Ba", "4c", 0, 0.206, 0.25], ["Ag", "8e", 0.2775, 0, 0], ["Au", "4c", 0, 0.5669, 0.25], ["Au", "8g", 0.1896, 0.7666, 0.25]], "relaxed_in": "r²SCAN", "starting_structure": "a calculated one from the Alexandria database"}, "values": {"plasma_frequency_eV": 3.78, "rms_fermi_velocity_1e5_m_per_s": 6.2, "resistivity_times_mean_free_path_1e-16_ohm_m2": 23.1, "lowest_plasma_frequency_eV": 3.25, "highest_plasma_frequency_eV": 4.42, "resistivity_times_mean_free_path_along_best_axis_1e-16_ohm_m2": 18.6, "resistivity_times_mean_free_path_along_worst_axis_1e-16_ohm_m2": 27.2}, "ground_state": {"method": "r²SCAN", "program": "dft", "energy_above_hull_meV_per_atom": 39, "magnetic_order": "none"}, "notes_on_the_results": {"notes": ["The plasma frequency is 4.42 eV along b, 3.56 along c and 3.25 along a, with a root mean square of 3.78. On their own k-mesh, these sums have 0.34 states per eV and atom at the Fermi level.", "The resistivity times λ is 18.6 × 10⁻¹⁶ Ω m² along b, 25.3 along c and 27.2 along a, with a harmonic mean of 23.1."]}, "run_times": {"this_property": ["r²SCAN single point with band energies, 5 runs (12 atoms, 180 k-points): from 14 s (bands at 54 k-points) to 26 s (bands at 320 k-points) on 16 vCPUs (AMD EPYC), summing to 1.9 min.", "BoltzTraP2, band interpolation and Boltzmann transport, 3 runs (12 atoms, 5 bands): from 5 s (54 irreducible k-points) to 6 s (336 irreducible k-points) on 4 vCPUs (AMD EPYC), summing to 16 s.", "Together these used 31 vCPU-minutes."]}}